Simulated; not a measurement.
{"formula": "SrZnOTe", "space_group": "Cmc2_1", "property": "refractive index and optical absorption", "method": {"name": "r²SCAN by independent particles, moved to HSE06's gap, without excitons, local fields, phonons or spin–orbit coupling", "program": "dft", "known_error": "In our tests on 54 crystals with direct gaps over 1.2 eV, it missed the refractive index measured below the gap by 3% on average, while Abbe numbers were about a quarter too high, and absorption near the edge was often only half the measured."}, "notes": ["If p, d or f levels of Te form a band edge, spin–orbit coupling mixes them, which can shrink the spread between polarisations.", "The onsets share the error of HSE06's gap. In our tests on 150 semiconductors to which it gave 1 to 4 eV, HSE06 missed the measured gap by 0.3 eV on average, and was up to about 1 eV too narrow in ionic ones.", "The remaining notes are on the crystal's structure and ground state.", "The gap of an oxide of Zn, Cd, In or tetravalent Sn in r²SCAN is often half the real one.", "With spin–orbit coupling a gap in r²SCAN is usually too narrow, so it needn't be nearer the real one than the gap without."], "caution": "Some of these results are doubtful; see the notes after them.", "structure": {"cell": {"a": 4.29, "b": 13.762, "c": 6.432}, "sites": [["Sr", "4a", 0, 0.1395, 0], ["Zn", "4a", 0, 0.4486, 0.129], ["O", "4a", 0, 0.4419, 0.4362], ["Te", "4a", 0, 0.1567, 0.5026]], "relaxed_in": "r²SCAN", "starting_structure": "a calculated one from the Open Quantum Materials Database"}, "values": {"refractive_index_at_long_wavelengths": 2.29, "electronic_permittivity": 5.24, "refractive_index_at_589_nm": 2.43, "refractive_index_at_589_nm_by_polarisation": {"along a": 2.56, "along b": 2.36, "along c": 2.36}, "birefringence_at_long_wavelengths": 0.159, "birefringence_at_589_nm": 0.202, "abbe_number": 12, "onset_of_direct_absorption_at_1_per_μm_eV": 2.93, "onset_above_band_gap_eV": 0.1, "onset_of_direct_absorption_at_10_per_μm_eV": 3.84, "direct_absorption_at_589_nm_per_μm": 0, "efficiency_of_an_ideal_solar_cell_0.5_μm_thick_by_direct_absorption_percent": 5.2}, "ground_state": {"method": "r²SCAN", "program": "dft", "energy_above_hull_meV_per_atom": 47, "magnetic_order": "none"}, "notes_on_the_results": {"notes": ["Every transition is moved up by 0.42 eV, which makes the least direct gap 2.84 eV, as in HSE06. That is also its band gap.", "The transition across r²SCAN's least direct gap, at Γ, is allowed: its Kane energy 2|p|²/m is 3.75 eV, as a mean over polarisations (11 along a, 0.00 along b and 0.00 along c).", "Some polarisation reaches 1 per μm at 2.85 eV, and at 3.38 eV all of them do, a spread of 0.53 eV. By axis, it is first reached at 2.85 eV along a, 3.12 eV along b and 3.38 eV along c.", "Up to 10 eV, the mean ε₂, smoothed by 0.1 eV, has peaks of 8.1 at 4.7 eV and 7.8 at 6.5 eV.", "Sunlight (AM1.5G) offers 2.8 mA/cm² above the band gap of 2.84 eV, of which a film 500 nm thick on a mirror, with no reflection at its front, absorbs 2.2. With only the radiative loss of a perfect absorber with that gap, a film's efficiency would be 5.2%.", "Spin–orbit coupling, which is left out, narrows the least direct gap by 0.14 eV, and may move the onsets by as much. The Abbe number would be lower, with the edge so near to blue light.", "The remaining notes are on the crystal's structure and ground state.", "Another structure of this formula, one from OQMD in space group P6_3mc, lies 35 meV per atom below the crystal."]}, "run_times": {"this_property": ["HSE06 single point with band energies (8 atoms, 48 k-points, bands at 2 k-points): 16 s on 16 vCPUs (AMD EPYC).", "r²SCAN single point with independent-particle optics (8 atoms, 120 k-points, 60-point k-mesh for the optics, 90 bands, k·p interpolation between the k-points): 48 s on 4 vCPUs (AMD EPYC).", "r²SCAN single point with independent-particle optics (8 atoms, 120 k-points, 1 k-point for the optics, 25 empty bands): 21 s on 4 vCPUs (AMD EPYC).", "Together these used 8.9 vCPU-minutes."]}}